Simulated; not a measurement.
{"formula": "CoCu14Ga", "space_group": "Amm2", "property": "orbital make-up of the electronic states", "method": {"name": "r²SCAN, with Löwdin's projections of the states", "program": "our DFT code", "known_error": "In our tests on 61 crystals, our DFT code and VASP agreed within 0.05 eV on a centre and 1 point on a share nine times in ten, but another choice of orbitals often changes a share by 10 to 60% of itself, and typically moves a centre by 0.1 eV, or by 0.3 for an early metal's d and 0.7 for a metal's p."}, "notes": ["Our DFT code projects the states on free atoms' orbitals, made orthogonal by Löwdin's method, and our own script averages over energy, so counts and shares are approximate.", "A shell's centre is the mean energy of the middle 80% of its filled states, over all its element's atoms, and its marks are the means around their 10% and 90% points. Its count includes its share of the bonds, so a formally empty shell has one too.", "Energies are from the Fermi level, and states are counted down to −12 eV, or −17 for Ga 4s and Ga 4p. A shell may have gaps between its marks, so its centre is a mean and needn't be a level. Weight in a distant band can pull a mark far out, and the centre too.", "Densities of states are of both spins, and are converged to about 5%, except beside narrow peaks and in dips. Those at the Fermi level are averaged over about 0.1 eV, so beside a steep edge they take in its tail.", "The remaining notes are on the crystal's structure and ground state.", "r²SCAN puts the magnetic metals Cr, Fe and Co too low in energy beside many of their compounds, so one that has been made can seem unstable, most of all where that element is among its competing phases.", "r²SCAN can give a metal moments that are too large, or that the real one lacks, and can choose the wrong order."], "caution": "Some of these results are doubtful; see the notes after them.", "structure": {"cell": {"a": 8.341, "b": 5.051, "c": 8.797}, "sites": [["Co", "2a", 0, 0, 0], ["Cu", "2b", 0.5, 0, 0.1637], ["Cu", "2b", 0.5, 0, 0.6625], ["Cu", "4c", 0.2524, 0, 0.8295], ["Cu", "4c", 0.251, 0, 0.3285], ["Cu", "4d", 0, 0.2508, 0.2482], ["Cu", "4e", 0.5, 0.2488, 0.4136], ["Cu", "8f", 0.2518, 0.248, 0.0796], ["Ga", "2a", 0, 0, 0.4979]], "relaxed_in": "r²SCAN", "starting_structure": "a calculated one from the Alexandria database"}, "values": {"filled_shells": {"Co 3d": {"electrons_per_atom": 7.9, "centre_eV": -2.11, "lower_mark_eV": -4.3, "upper_mark_eV": -0.5}, "Cu 3d": {"electrons_per_atom": 9.8, "centre_eV": -3.05, "lower_mark_eV": -4.6, "upper_mark_eV": -1.8}, "Ga 4s": {"electrons_per_atom": 1.4, "centre_eV": -7.31, "lower_mark_eV": -9.9, "upper_mark_eV": -1.3}, "Ga 4p": {"electrons_per_atom": 2.9, "centre_eV": -4.26, "lower_mark_eV": -7.2, "upper_mark_eV": -0.8}}, "states_at_the_fermi_level_per_eV_per_atom": 0.32, "mean_states_per_eV_per_atom_in_ranges_from_the_fermi_level": {"−1.5 to 0 eV": 0.5, "−0.3 to 0 eV": 0.38, "0 to 0.3 eV": 0.28, "0 to 1.5 eV": 0.3}, "shares_at_the_fermi_level_percent": {"Cu 3d": 28, "Co 3d": 18, "Ga 4p": 7, "Ga 4s": 2, "the rest": 46}, "states_at_the_fermi_level_per_eV_per_atom_of_its_element": {"Co 3d": 0.91, "Cu 3d": 0.1, "Ga 4s": 0.077, "Ga 4p": 0.35}}, "ground_state": {"method": "r²SCAN", "program": "our DFT code", "energy_above_hull_meV_per_atom": 35, "magnetic_order": "antiferromagnetic"}, "notes_on_the_results": {"notes": ["Within 1.5 eV of the Fermi level the density of states, per eV and atom and averaged over about 0.1 eV, is highest (0.90) at the lower end of that range. Within 1.5 eV of the Fermi level it is lowest (0.25) at the upper end of that range.", "The rest of the states lies in shells that aren't named, such as most elements' outer s, or in no orbital, as between the atoms. At the Fermi level it is so large that the named shells are a poor description. Most metals' empty p shells aren't projected on, so their neighbours' counts and shares take in part of that weight."]}, "run_times": {"this_property": ["Our DFT code, r²SCAN single point with density of states (32 atoms, 192 k-points, 900-point k-mesh for the density of states, spin-polarised): 30 min on 16 vCPUs (Intel Xeon)."]}}